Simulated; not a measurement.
{"formula": "Ag2PdSnF8", "space_group": "P-1", "property": "Seebeck coefficient against doping and temperature", "of": {"carriers": "electrons"}, "method": {"name": "Boltzmann equation at a constant relaxation time, on r²SCAN's bands with spin–orbit coupling", "program": "The DFT code and BoltzTraP2 26.3.1", "known_error": "In our only tests with gaps over 1 eV in r²SCAN, on three oxides and TiCoSb, whose gaps reach 2.2 eV, it fell short of all 14 measured coefficients, typically by a third."}, "notes": ["BoltzTraP2 interpolated the bands from 382 k-points that symmetry leaves distinct, and misses further points near the edges by about 1 meV.", "Each mass is that of one parabolic band with as many electrons and the same conductivity or Seebeck coefficient. Those are of the electrons alone, and count the undoped crystal's own among them.", "While one sign of carrier conducts, the coefficient depends on how the relaxation time changes with energy, and not on its length. The second set of values has scattering in proportion to the density of states, which in doped crystals missed measurements by more, nearly always falling short, and sometimes had the wrong sign.", "The highest power factor is sought among the dopings of 10¹⁷ to 10²¹ per cm³ that give the coefficient the carriers' own sign, and leave the Fermi level within 0.5 eV of the gap.", "Doping only moves the Fermi level in the static crystal's bands, which is crude at 10²¹ per cm³. Phonon drag and polarons are left out, and whether the crystal can be so doped or so heated isn't calculated.", "The remaining notes are on the crystal's structure and ground state.", "r²SCAN puts Cu's and Ag's filled d levels too high, so such a compound's gap is typically 1 to 2 eV too narrow, and can close."], "caution": "Some of these results are doubtful; see the notes after them.", "structure": {"cell": {"a": 4.857, "b": 5.251, "c": 7.202, "alpha": 84.71, "beta": 87.82, "gamma": 85.19}, "sites": [["Ag", "2i", 0.4342, 0.5109, 0.7518], ["Pd", "1a", 0, 0, 0], ["Sn", "1b", 0, 0, 0.5], ["F", "2i", 0.1357, 0.1256, 0.7376], ["F", "2i", 0.1197, 0.2972, 0.3445], ["F", "2i", 0.3076, 0.7352, 1.0121], ["F", "2i", 0.3519, 0.7965, 0.461]], "relaxed_in": "r²SCAN", "starting_structure": "a calculated one from the Alexandria database"}, "values": {"net_doping_per_cm3": [1e+18, 1e+19, 1e+20, 1e+21], "seebeck_coefficient_microvolt_per_K": {"300 K": [-723, -524, -326, -134], "600 K": [-770, -572, -373, -172], "900 K": [-455, -580, -388, -184]}, "seebeck_coefficient_with_scattering_by_density_of_states_microvolt_per_K": {"300 K": [-696, -497, -300, -109], "600 K": [-751, -552, -354, -155], "900 K": [-454, -571, -379, -178]}, "seebeck_coefficient_by_axis_microvolt_per_K": {"best conducting": {"300 K": [-723, -524, -326, -134], "600 K": [-771, -573, -374, -173], "900 K": [-439, -580, -388, -184]}, "second": {"300 K": [-704, -506, -307, -108], "600 K": [-746, -548, -349, -146], "900 K": [-722, -567, -369, -166]}, "third": {"300 K": [-851, -652, -452, -224], "600 K": [-827, -628, -429, -216], "900 K": [-333, -612, -422, -214]}}, "conductivity_over_relaxation_time_1e18_per_ohm_m_s": {"300 K": [0.0065, 0.065, 0.64, 6.0], "600 K": [0.0051, 0.051, 0.5, 4.6], "900 K": [0.006, 0.039, 0.39, 3.5]}, "conductivity_over_relaxation_time_by_axis_1e18_per_ohm_m_s": {"best conducting": {"300 K": [0.017, 0.17, 1.7, 16], "600 K": [0.013, 0.13, 1.3, 12], "900 K": [0.016, 0.1, 1.0, 9.3]}, "second": {"300 K": [0.0023, 0.023, 0.22, 1.9], "600 K": [0.0015, 0.015, 0.15, 1.2], "900 K": [0.0013, 0.01, 0.1, 0.88]}, "third": {"300 K": [0.00029, 0.0029, 0.031, 0.47], "600 K": [0.00047, 0.0047, 0.047, 0.51], "900 K": [0.00077, 0.0045, 0.045, 0.44]}}, "undoped_seebeck_coefficient_microvolt_per_K": {"600 K": -4, "900 K": 48}, "undoped_seebeck_coefficient_with_scattering_by_density_of_states_microvolt_per_K": {"600 K": -107, "900 K": 45}, "undoped_seebeck_coefficient_by_axis_microvolt_per_K": {"best conducting": {"600 K": 30, "900 K": 76}, "second": {"600 K": 477, "900 K": 208}, "third": {"600 K": -1107, "900 K": -693}}, "undoped_conductivity_over_relaxation_time_1e18_per_ohm_m_s": {"600 K": 5.4e-05, "900 K": 0.0047}, "undoped_conductivity_over_relaxation_time_by_axis_1e18_per_ohm_m_s": {"best conducting": {"600 K": 0.00015, "900 K": 0.013}, "second": {"600 K": 8.7e-06, "900 K": 0.00072}, "third": {"600 K": 8.3e-06, "900 K": 0.00062}}, "undoped_carriers_of_each_sign_per_cm3": {"600 K": 5400000000000000.0, "900 K": 5.7e+17}, "fermi_level_above_the_conduction_band_bottom_eV": {"300 K": [-0.16, -0.1, -0.04, 0.04], "600 K": [-0.37, -0.25, -0.13, 0.0], "900 K": [-0.58, -0.42, -0.24, -0.05]}, "conductivity_mass_in_electron_masses": {"300 K": [4.3, 4.3, 4.4, 4.7], "600 K": [5.6, 5.6, 5.6, 6.1], "900 K": [7.2, 7.2, 7.3, 7.9]}, "seebeck_mass_in_electron_masses": {"300 K": [5.9, 5.9, 5.8, 5.2], "600 K": [4.3, 4.3, 4.2, 3.8], "900 K": [3.2, 3.2, 3.2, 2.8]}, "highest_power_factor_over_relaxation_time_1e10_W_per_m_K2_s": {"300 K": 11, "600 K": 14, "900 K": 12}, "doping_at_that_power_factor_per_cm3": {"300 K": 6e+20, "600 K": 8e+20, "900 K": 9e+20}, "seebeck_coefficient_at_that_power_factor_microvolt_per_K": {"300 K": -171, "600 K": -193, "900 K": -198}, "gap_of_these_bands_eV": 1.31}, "ground_state": {"method": "r²SCAN", "program": "dft", "energy_above_hull_meV_per_atom": 48, "magnetic_order": "none"}, "notes_on_the_results": {"notes": ["The undoped crystal's own electrons and holes change the coefficient by 10 μV/K or more up to 10¹⁸ per cm³ at 900 K, and the second set's often at heavier doping and lower temperature too. Those values hang on the gap, and on giving electrons and holes the same relaxation time. r²SCAN usually makes a gap too narrow. HSE06 gives these bands a gap of 2.94 eV.", "The bands have a gap of 1.31 eV, against a gap of 1.33 eV without spin–orbit coupling.", "Within 0.3 eV of their bottom, the conduction bands have minima at the zone-boundary point k = (0.5, 0.5, 0.5) (one valley) and at Γ (one valley, 0.06 eV higher). Here k is in the reciprocal axes of the conventional cell. Valleys with a barrier of under 15 meV between them count as one.", "The undoped values hang on the gap, and the coefficient above all on the assumption that electrons and holes have the same relaxation time. At 600 K they hold only for a perfect crystal, since a real one's defects can outnumber so few carriers. At 600 K the coefficient can be tens of μV/K off, since the sums count no state over 18 kT from the Fermi level. At 300 K the gap is too wide for the sums to give them.", "The values without an axis are for grains of all orientations side by side. In so low a symmetry the axes are the conductivity's principal ones, which are found anew at each doping and temperature. It can conduct under 5% as well along the third as it does at best, so the coefficient there is of little use, and a few carriers of the other sign can set it."]}, "run_times": {"this_property": ["r²SCAN+SOC single point with band energies, 2 runs (12 atoms, 60 k-points): 50 s (bands at 114 k-points) and 55 s (bands at 304 k-points) on 16 vCPUs (Intel Xeon).", "BoltzTraP2, band interpolation and Boltzmann transport (12 atoms, 12 bands, 382 irreducible k-points): 5 s on 4 vCPUs (AMD EPYC).", "BoltzTraP2, band interpolation and search for valleys (12 atoms, 12 bands, 382 irreducible k-points): 2 s on 4 vCPUs (AMD EPYC).", "Together these used 28 vCPU-minutes."]}}